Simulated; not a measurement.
{"material": "ScNi₂ on Si(111)", "family": "metallic compounds on silicon and germanium", "design": {"semiconductor": "Si", "face": "(111)", "contact": "ScNi2"}, "name": "ScNi₂ on Si(111)", "semiconductor": "Si", "semiconductor_face": "(111)", "contact": "ScNi2", "contact_structure": "relaxed from COD 1522484", "contact_space_group": "Fd-3m", "spin": "none, so any magnetic order is left out", "terminating_element": null, "segregated_element": null, "method": "Periodic cells of alternating semiconductor and contact, each with two interfaces and its own orientation of the contact, which takes the strain. The learned potential PET-MAD chose each cell's endings and arrangement. Our DFT code then relaxed all but the semiconductor's middle in r²SCAN (PAW, 480 eV). A barrier joins r²SCAN's Fermi level to the bulk's HSE06 band edges through the electrostatic potential in that middle, with spin–orbit coupling in the valence edge. It and the interface energy are means of the cell's two interfaces. The interface energy is against the bulk semiconductor and the strained contact, whose strain energy is the learned potential's, at the chemical potentials given, which are in the middle of any range that is left free, and against the pure element for any added atoms. That with no reservoir has each cell at the potentials that favour it least, of those that the two crystals allow. A relaxation has settled once its forces are under 0.12 eV/Å and the next step promises under 0.03 eV, or once they are under 0.35 eV/Å and two steps have gained under 0.03 eV.", "check_against_measurements": {"summary": "This method failed its comparison with measurements on such contacts. Against published barriers of 12 compound contacts on Si and Ge, half of them sputtered nitrides and most with one reading, it was 0.30 eV off (root mean square). The difference between two contacts was 0.36 eV off, which is worse than the 0.26 eV of predicting none, and had the right sign in only 7 of 18 pairs that differ by 0.2 eV or more. Three of the nitrides, including the worst miss, had an amorphous layer at the interface, which the calculation lacks, but it fails without them too. SiGe and interface energies are unchecked. So these values are this method's, and aren't known to be a real contact's.", "properties": {}}, "notes": ["every interface is clean and at 0 K; the search lets the outer 3 to 4 Å of each crystal mix, which for a reactive metal can take up most or all of the contact, as that may be only 11 Å thick", "the search is short and can miss the lowest arrangement, and the barriers have no image lowering or band bending", "the k-mesh is shifted to leave out the zone's centre, so states at a band's very edge aren't sampled; a negative barrier means that the Fermi level lies in the band, and its size is rough", "VASP supplied the band edges' small steps from the k-mesh to the true extrema, and the spin–orbit shift"], "caution": "Some of these results are doubtful; see the notes after them.", "electron_barrier_eV": 0.36, "hole_barrier_eV": 0.76, "hse06_band_gap_eV": 1.12, "interface_energy_J_per_m2": -0.36, "interface_energy_with_no_reservoir_J_per_m2": -0.18, "values_are": "means over the cells", "cells_without_a_result": 0, "barrier_standard_error_eV": 0.07, "barrier_standard_error_is": "from the 0.14 eV by which such a contact's cells usually scatter", "chemical_potentials_against_the_elements_eV": {"Si": 0.0, "Sc": -0.75, "Ni": -0.38}, "cells": [{"contact_face": "(100)", "contact_strains_percent": [1.1, -2.7], "area_angstrom2": 115.3, "formula": "Ni72Sc42Si126", "electron_barrier_eV": 0.24, "hole_barrier_eV": 0.88, "interface_energy_J_per_m2": -0.06, "depth_of_the_deepest_atom_whose_bonding_differs_from_the_bulks_angstrom": 3.9, "k_mesh": [4, 2, 1], "largest_force_eV_per_angstrom": 0.093, "relaxation_settled": true, "thickest_mixed_layer_angstrom": 2.7, "contact_atoms": 114, "contact_atoms_over_3.6_angstrom_from_the_semiconductors": 57, "structure_from_the_learned_potential": {"lattice_angstrom": [[0.0, 6.662, 0.0], [-17.309, -3.331, 0.0], [0.058, -1.695, 34.754]], "species": ["Ni", "Ni", "Ni", "Ni", "Ni", "Ni", "Ni", "Ni", "Ni", "Ni", "Sc", "Sc", "Sc", "Sc", "Sc", "Ni", "Si", "Si", "Ni", "Ni", "Ni", "Ni", "Ni", "Ni", "Ni", "Si", "Sc", "Sc", "Sc", "Si", "Si", "Si", "Si", "Sc", "Si", "Si", "Ni", "Sc", "Ni", "Ni", "Sc", "Si", "Si", "Si", "Si", "Si", "Si", "Si", "Si", "Si", "Si", "Si", "Si", "Si", "Si", "Si", "Si", "Si", "Si", "Si", "Si", "Si", "Si", "Si", "Si", "Si", "Si", "Si", "Si", "Si", "Si", "Si", "Si", "Si", "Si", "Si", "Si", "Si", "Si", "Si", "Si", "Si", "Si", "Si", "Si", "Si", "Si", "Si", "Si", "Si", "Si", "Si", "Si", "Si", "Si", "Si", "Si", "Si", "Si", "Si", "Si", "Si", "Si", "Si", "Si", "Si", "Si", "Si", "Si", "Si", "Si", "Si", "Si", "Si", "Si", "Si", "Si", "Si", "Si", "Si", "Si", "Si", "Si", "Si", "Si", "Si", "Si", "Si", "Si", "Si", "Si", "Si", "Si", "Si", "Si", "Si", "Si", "Si", "Si", "Si", "Si", "Si", "Si", "Si", "Si", "Si", "Si", "Si", "Si", "Sc", "Sc", "Sc", "Si", "Si", "Si", "Ni", "Sc", "Ni", "Si", "Si", "Sc", "Si", "Sc", "Si", "Ni", "Ni", "Ni", "Ni", "Ni", "Ni", "Si", "Ni", "Ni", "Ni", "Si", "Sc", "Sc", "Sc", "Sc", "Sc", "Ni", "Ni", "Ni", "Ni", "Ni", "Ni", "Ni", "Ni", "Ni", "Ni", "Sc", "Sc", "Sc", "Sc", "Sc", "Ni", "Ni", "Ni", "Ni", "Ni", "Ni", "Ni", "Ni", "Ni", "Ni", "Sc", "Sc", "Sc", "Sc", "Sc", "Ni", "Ni", "Ni", "Ni", "Ni", "Ni", "Ni", "Ni", "Ni", "Ni", "Sc", "Sc", "Sc", "Sc", "Sc", "Ni", "Ni", "Ni", "Ni", "Ni", "Ni", "Ni", "Ni", "Ni", "Ni", "Sc", "Sc", "Sc", "Sc", "Sc"], "cartesian_positions_angstrom": [[-17.039, 0.819, -13.802], [-8.517, -1.043, -13.888], [-10.194, 0.669, -13.807], [-11.932, 2.417, -13.78], [-3.298, 0.752, -13.794], [-4.996, 2.385, -13.787], [-15.266, -0.882, -13.687], [-6.757, 3.992, -13.781], [-1.487, 5.734, -13.635], [-13.644, -2.583, -13.623], [-2.496, 3.266, -13.003], [-9.306, 3.08, -12.932], [-6.002, -0.25, -12.945], [-16.192, 3.353, -12.8], [-12.595, 0.103, -12.77], [-8.403, 0.597, -12.244], [-15.355, 0.723, -12.124], [-3.323, 5.864, -12.2], [-4.947, 4.11, -12.099], [-6.699, 2.316, -12.112], [-17.149, -0.806, -11.969], [-10.072, -1.002, -12.016], [-13.783, 2.343, -11.918], [-11.96, 3.936, -11.91], [-1.658, 0.757, -11.801], [-0.421, 4.752, -11.62], [-4.364, 1.612, -11.007], [-14.448, -1.688, -10.864], [-7.352, 4.341, -10.627], [-1.824, 2.626, -10.53], [-10.125, 3.896, -10.536], [-7.019, 0.677, -10.53], [-11.758, -0.954, -10.468], [-9.966, 1.156, -10.366], [-17.172, -2.317, -10.336], [-4.92, 5.668, -10.388], [-3.768, 3.744, -9.758], [-15.54, 2.215, -9.732], [-13.417, 0.504, -9.895], [-17.255, 0.062, -9.538], [-1.972, 5.8, -9.654], [-13.387, 3.369, -8.503], [-5.692, 3.338, -8.442], [-15.236, -0.138, -8.454], [-7.699, 0.078, -8.316], [-9.622, 3.422, -8.27], [-1.968, 3.328, -8.232], [-4.041, 0.141, -8.247], [-11.625, -0.01, -8.253], [-0.021, 0.231, -8.042], [-7.616, 4.475, -7.541], [-17.288, 1.208, -7.538], [-9.657, 1.145, -7.5], [-3.931, 4.578, -7.473], [-15.239, -2.233, -7.423], [-11.565, 4.451, -7.43], [-13.516, 1.214, -7.501], [-5.878, 1.25, -7.398], [-2.059, 1.163, -7.385], [-7.693, 4.442, -5.104], [-3.846, 4.442, -5.104], [-5.77, 1.11, -5.104], [0.0, 4.442, -5.104], [-1.923, 1.11, -5.104], [-13.462, 1.11, -5.104], [-15.386, -2.221, -5.104], [-9.616, 1.11, -5.104], [-11.539, 4.442, -5.104], [-5.77, 5.552, -4.318], [-1.923, 5.552, -4.318], [-3.846, 2.221, -4.318], [-15.386, 2.221, -4.318], [0.0, 2.221, -4.318], [-11.539, 2.221, -4.318], [-13.462, -1.11, -4.318], [-7.693, 2.221, -4.318], [-9.616, -1.11, -4.318], [-5.77, 5.552, -1.963], [-1.923, 5.552, -1.963], [-3.846, 2.221, -1.963], [-15.386, 2.221, -1.963], [0.0, 2.221, -1.963], [-11.539, 2.221, -1.963], [-13.462, -1.11, -1.963], [-7.693, 2.221, -1.963], [-9.616, -1.11, -1.963], [-3.846, 0.0, -1.178], [0.0, 6.662, -1.178], [-1.923, 3.331, -1.178], [-13.462, 3.331, -1.178], [-15.386, 0.0, -1.178], [-9.616, 3.331, -1.178], [-11.539, 0.0, -1.178], [-5.77, 3.331, -1.178], [-7.693, 0.0, -1.178], [-3.846, 0.0, 1.178], [0.0, 6.662, 1.178], [-1.923, 3.331, 1.178], [-13.462, 3.331, 1.178], [-15.386, 0.0, 1.178], [-9.616, 3.331, 1.178], [-11.539, 0.0, 1.178], [-5.77, 3.331, 1.178], [-7.693, 0.0, 1.178], [-1.923, 1.11, 1.963], [-15.386, -2.221, 1.963], [0.0, 4.442, 1.963], [-11.539, 4.442, 1.963], [-13.462, 1.11, 1.963], [-7.693, 4.442, 1.963], [-9.616, 1.11, 1.963], [-3.846, 4.442, 1.963], [-5.77, 1.11, 1.963], [-1.923, 1.11, 4.318], [-15.386, -2.221, 4.318], [0.0, 4.442, 4.318], [-11.539, 4.442, 4.318], [-13.462, 1.11, 4.318], [-7.693, 4.442, 4.318], [-9.616, 1.11, 4.318], [-3.846, 4.442, 4.318], [-5.77, 1.11, 4.318], [0.0, 2.221, 5.104], [-13.462, -1.11, 5.104], [-15.386, 2.221, 5.104], [-9.616, -1.11, 5.104], [-11.539, 2.221, 5.104], [-5.77, 5.552, 5.104], [-7.693, 2.221, 5.104], [-1.923, 5.552, 5.104], [-3.846, 2.221, 5.104], [-11.526, 2.295, 7.394], [-3.774, 2.163, 7.429], [-13.51, -1.048, 7.445], [-15.358, 2.166, 7.461], [-7.572, 2.332, 7.469], [-5.846, -1.041, 7.474], [-9.638, -0.976, 7.483], [-1.893, 5.45, 7.485], [-0.035, 2.134, 7.511], [-9.574, 3.368, 8.16], [-3.828, -0.065, 8.175], [-13.441, 3.371, 8.219], [-5.574, 3.39, 8.305], [-11.59, 0.168, 8.343], [-15.476, -0.028, 8.35], [-17.268, 3.193, 8.348], [-7.805, 0.203, 8.438], [-1.959, 3.244, 8.445], [-7.501, 4.597, 9.805], [-10.745, -1.619, 10.23], [-13.629, -0.572, 10.269], [-9.55, 2.429, 10.431], [-4.182, 0.158, 10.425], [-12.844, 2.961, 10.45], [-11.351, 1.008, 10.507], [-17.265, -1.102, 10.46], [-8.707, 0.241, 10.615], [-17.055, 2.713, 10.68], [-3.001, 2.326, 10.702], [-6.385, 1.653, 10.769], [-4.913, 4.033, 10.725], [-2.229, 4.931, 11.196], [-8.933, 4.548, 12.076], [-13.2, 1.42, 12.006], [-13.658, -2.638, 12.259], [-4.872, -0.953, 12.246], [-17.024, 0.922, 12.261], [-6.634, 3.91, 12.273], [-12.096, -0.796, 12.309], [-15.239, 2.403, 12.35], [-8.42, 2.184, 12.36], [-3.134, 0.737, 12.366], [-1.532, 2.603, 12.4], [-10.139, 0.515, 12.397], [-11.208, 3.103, 12.833], [-0.561, 0.125, 13.112], [-7.367, -0.15, 13.137], [-4.124, 3.134, 13.19], [-14.69, -0.32, 13.204], [-10.095, -1.114, 13.949], [-3.153, 5.705, 14.039], [-17.078, -0.86, 14.055], [-15.375, -2.673, 14.099], [-1.395, 4.184, 14.082], [-6.614, 2.287, 14.068], [-4.9, 0.636, 14.083], [-8.322, 3.921, 14.13], [-11.824, 0.724, 14.093], [-13.635, 2.338, 14.176], [-16.23, 1.596, 14.963], [-12.688, -1.845, 14.865], [-5.768, 4.822, 14.915], [-2.334, 1.563, 14.969], [-9.301, 1.532, 14.889], [-1.491, 5.759, 15.842], [-15.324, -0.945, 15.804], [-8.38, -1.004, 15.745], [-4.898, 2.335, 15.782], [-11.873, 2.367, 15.82], [-17.085, -2.562, 15.801], [-13.568, 0.664, 15.819], [-6.637, 0.647, 15.79], [-3.176, 4.038, 15.762], [-10.129, 4.007, 15.801], [-14.452, 3.23, 16.696], [-10.983, -0.172, 16.609], [-4.05, -0.156, 16.64], [-0.598, 3.239, 16.677], [-7.534, 3.15, 16.639], [-1.445, 0.754, 17.571], [-15.306, 0.734, 17.553], [-8.423, 0.643, 17.468], [-4.923, 4.026, 17.487], [-11.855, 4.028, 17.542], [-17.022, 2.432, 17.544], [-13.601, -0.983, 17.549], [-6.683, -1.012, 17.501], [-3.18, 2.396, 17.522], [-10.134, 2.334, 17.528], [-16.169, -1.758, 18.438], [-12.689, 1.537, 18.375], [-5.804, 1.496, 18.343], [-2.287, 4.907, 18.44], [-9.307, -1.866, 18.382], [-1.474, 2.419, 19.283], [-15.307, 2.412, 19.317], [-8.371, 2.279, 19.199], [-4.946, -0.967, 19.226], [-11.867, -0.962, 19.252], [-17.056, 0.779, 19.275], [-13.544, -2.643, 19.323], [-6.661, 3.975, 19.218], [-3.2, 0.718, 19.239], [-10.127, 0.669, 19.246], [-14.398, -0.06, 20.111], [-11.041, 3.172, 20.207], [-4.121, 3.206, 20.014], [-0.573, -0.088, 20.211], [-7.522, -0.18, 20.017]]}, "structure_relaxed_in_r2scan": {"lattice_angstrom": [[0.0, 6.662, 0.0], [-17.309, -3.331, 0.0], [0.037, -1.725, 34.783]], "species": ["Ni", "Ni", "Ni", "Ni", "Ni", "Ni", "Ni", "Ni", "Ni", "Ni", "Sc", "Sc", "Sc", "Sc", "Sc", "Ni", "Si", "Si", "Ni", "Ni", "Ni", "Ni", "Ni", "Ni", "Ni", "Si", "Sc", "Sc", "Sc", "Si", "Si", "Si", "Si", "Sc", "Si", "Si", "Ni", "Sc", "Ni", "Ni", "Sc", "Si", "Si", "Si", "Si", "Si", "Si", "Si", "Si", "Si", "Si", "Si", "Si", "Si", "Si", "Si", "Si", "Si", "Si", "Si", "Si", "Si", "Si", "Si", "Si", "Si", "Si", "Si", "Si", "Si", "Si", "Si", "Si", "Si", "Si", "Si", "Si", "Si", "Si", "Si", "Si", "Si", "Si", "Si", "Si", "Si", "Si", "Si", "Si", "Si", "Si", "Si", "Si", "Si", "Si", "Si", "Si", "Si", "Si", "Si", "Si", "Si", "Si", "Si", "Si", "Si", "Si", "Si", "Si", "Si", "Si", "Si", "Si", "Si", "Si", "Si", "Si", "Si", "Si", "Si", "Si", "Si", "Si", "Si", "Si", "Si", "Si", "Si", "Si", "Si", "Si", "Si", "Si", "Si", "Si", "Si", "Si", "Si", "Si", "Si", "Si", "Si", "Si", "Si", "Si", "Si", "Si", "Si", "Si", "Sc", "Sc", "Sc", "Si", "Si", "Si", "Ni", "Sc", "Ni", "Si", "Si", "Sc", "Si", "Sc", "Si", "Ni", "Ni", "Ni", "Ni", "Ni", "Ni", "Si", "Ni", "Ni", "Ni", "Si", "Sc", "Sc", "Sc", "Sc", "Sc", "Ni", "Ni", "Ni", "Ni", "Ni", "Ni", "Ni", "Ni", "Ni", "Ni", "Sc", "Sc", "Sc", "Sc", "Sc", "Ni", "Ni", "Ni", "Ni", "Ni", "Ni", "Ni", "Ni", "Ni", "Ni", "Sc", "Sc", "Sc", "Sc", "Sc", "Ni", "Ni", "Ni", "Ni", "Ni", "Ni", "Ni", "Ni", "Ni", "Ni", "Sc", "Sc", "Sc", "Sc", "Sc", "Ni", "Ni", "Ni", "Ni", "Ni", "Ni", "Ni", "Ni", "Ni", "Ni", "Sc", "Sc", "Sc", "Sc", "Sc"], "cartesian_positions_angstrom": [[-17.036, 0.827, -13.821], [-8.508, -1.024, -13.906], [-10.158, 0.699, -13.828], [-11.926, 2.434, -13.794], [-3.275, 0.767, -13.816], [-4.999, 2.369, -13.803], [-15.266, -0.877, -13.704], [-6.744, 3.974, -13.794], [-1.476, 5.78, -13.69], [-13.619, -2.565, -13.656], [-2.421, 3.276, -13.071], [-9.309, 3.114, -12.964], [-5.982, -0.256, -13.001], [-16.198, 3.343, -12.84], [-12.58, 0.11, -12.786], [-8.362, 0.612, -12.266], [-15.356, 0.741, -12.143], [-3.308, 5.862, -12.235], [-4.901, 4.097, -12.133], [-6.698, 2.3, -12.1], [-17.116, -0.821, -12.008], [-10.094, -0.978, -12.075], [-13.782, 2.35, -12.013], [-11.948, 3.94, -11.915], [-1.635, 0.758, -11.81], [-0.403, 4.716, -11.622], [-4.324, 1.605, -11.078], [-14.424, -1.691, -10.937], [-7.317, 4.338, -10.632], [-1.83, 2.618, -10.541], [-10.101, 3.896, -10.564], [-6.939, 0.578, -10.552], [-11.729, -0.926, -10.484], [-9.87, 1.13, -10.358], [-17.146, -2.298, -10.349], [-4.912, 5.669, -10.46], [-3.768, 3.736, -9.728], [-15.57, 2.23, -9.728], [-13.435, 0.46, -9.848], [-17.289, 0.085, -9.557], [-2.0, 5.784, -9.7], [-13.425, 3.394, -8.488], [-5.718, 3.333, -8.44], [-15.252, -0.148, -8.464], [-7.685, 0.062, -8.323], [-9.654, 3.424, -8.284], [-1.957, 3.34, -8.228], [-4.028, 0.135, -8.238], [-11.631, -0.005, -8.274], [-0.03, 0.227, -8.031], [-7.643, 4.457, -7.525], [-17.287, 1.214, -7.539], [-9.652, 1.141, -7.495], [-3.942, 4.562, -7.469], [-15.27, -2.215, -7.4], [-11.591, 4.457, -7.429], [-13.53, 1.222, -7.506], [-5.88, 1.241, -7.403], [-2.072, 1.181, -7.382], [-7.693, 4.442, -5.104], [-3.846, 4.442, -5.104], [-5.77, 1.11, -5.104], [0.0, 4.442, -5.104], [-1.923, 1.11, -5.104], [-13.462, 1.11, -5.104], [-15.386, -2.221, -5.104], [-9.616, 1.11, -5.104], [-11.539, 4.442, -5.104], [-5.77, 5.552, -4.318], [-1.923, 5.552, -4.318], [-3.846, 2.221, -4.318], [-15.386, 2.221, -4.318], [0.0, 2.221, -4.318], [-11.539, 2.221, -4.318], [-13.462, -1.11, -4.318], [-7.693, 2.221, -4.318], [-9.616, -1.11, -4.318], [-5.77, 5.552, -1.963], [-1.923, 5.552, -1.963], [-3.846, 2.221, -1.963], [-15.386, 2.221, -1.963], [0.0, 2.221, -1.963], [-11.539, 2.221, -1.963], [-13.462, -1.11, -1.963], [-7.693, 2.221, -1.963], [-9.616, -1.11, -1.963], [-3.846, 0.0, -1.178], [0.0, 6.662, -1.178], [-1.923, 3.331, -1.178], [-13.462, 3.331, -1.178], [-15.386, 0.0, -1.178], [-9.616, 3.331, -1.178], [-11.539, 0.0, -1.178], [-5.77, 3.331, -1.178], [-7.693, 0.0, -1.178], [-3.846, 0.0, 1.178], [0.0, 6.662, 1.178], [-1.923, 3.331, 1.178], [-13.462, 3.331, 1.178], [-15.386, 0.0, 1.178], [-9.616, 3.331, 1.178], [-11.539, 0.0, 1.178], [-5.77, 3.331, 1.178], [-7.693, 0.0, 1.178], [-1.923, 1.11, 1.963], [-15.386, -2.221, 1.963], [0.0, 4.442, 1.963], [-11.539, 4.442, 1.963], [-13.462, 1.11, 1.963], [-7.693, 4.442, 1.963], [-9.616, 1.11, 1.963], [-3.846, 4.442, 1.963], [-5.77, 1.11, 1.963], [-1.923, 1.11, 4.318], [-15.386, -2.221, 4.318], [0.0, 4.442, 4.318], [-11.539, 4.442, 4.318], [-13.462, 1.11, 4.318], [-7.693, 4.442, 4.318], [-9.616, 1.11, 4.318], [-3.846, 4.442, 4.318], [-5.77, 1.11, 4.318], [0.0, 2.221, 5.104], [-13.462, -1.11, 5.104], [-15.386, 2.221, 5.104], [-9.616, -1.11, 5.104], [-11.539, 2.221, 5.104], [-5.77, 5.552, 5.104], [-7.693, 2.221, 5.104], [-1.923, 5.552, 5.104], [-3.846, 2.221, 5.104], [-11.521, 2.324, 7.404], [-3.765, 2.196, 7.43], [-13.516, -1.03, 7.438], [-15.36, 2.198, 7.478], [-7.587, 2.339, 7.475], [-5.848, -1.036, 7.474], [-9.648, -0.952, 7.466], [-1.882, 5.476, 7.476], [-0.039, 2.168, 7.492], [-9.567, 3.396, 8.189], [-3.829, -0.041, 8.126], [-13.433, 3.395, 8.252], [-5.569, 3.394, 8.333], [-11.604, 0.184, 8.338], [-15.479, -0.013, 8.338], [-17.27, 3.228, 8.36], [-7.82, 0.215, 8.444], [-1.951, 3.279, 8.45], [-7.441, 4.626, 9.861], [-10.598, -1.466, 10.278], [-13.637, -0.552, 10.287], [-9.554, 2.519, 10.486], [-4.087, 0.115, 10.386], [-12.764, 3.044, 10.482], [-11.33, 1.08, 10.504], [-17.329, -1.092, 10.443], [-8.65, 0.391, 10.576], [-17.077, 2.706, 10.693], [-3.027, 2.337, 10.722], [-6.24, 1.556, 11.038], [-4.886, 3.977, 10.738], [-2.236, 4.919, 11.363], [-8.874, 4.404, 12.101], [-13.2, 1.437, 11.992], [-13.664, -2.632, 12.315], [-4.9, -0.969, 12.203], [-16.992, 0.896, 12.266], [-6.611, 3.912, 12.302], [-12.114, -0.826, 12.271], [-15.246, 2.403, 12.342], [-8.417, 2.125, 12.418], [-3.133, 0.726, 12.361], [-1.529, 2.543, 12.423], [-10.146, 0.531, 12.398], [-11.217, 3.122, 12.866], [-0.507, 0.116, 13.156], [-7.444, -0.217, 13.22], [-4.134, 3.107, 13.252], [-14.694, -0.316, 13.25], [-10.088, -1.166, 13.872], [-3.169, 5.678, 14.031], [-17.095, -0.873, 14.073], [-15.347, -2.685, 14.136], [-1.387, 4.17, 14.081], [-6.609, 2.253, 14.097], [-4.917, 0.604, 14.048], [-8.311, 3.869, 14.183], [-11.823, 0.709, 14.068], [-13.625, 2.326, 14.182], [-16.214, 1.596, 14.984], [-12.696, -1.855, 14.904], [-5.777, 4.809, 14.951], [-2.34, 1.514, 14.99], [-9.336, 1.519, 14.923], [-1.498, 5.725, 15.837], [-15.35, -0.962, 15.831], [-8.398, -1.019, 15.753], [-4.896, 2.295, 15.789], [-11.883, 2.334, 15.812], [-17.076, -2.588, 15.813], [-13.576, 0.628, 15.794], [-6.638, 0.634, 15.807], [-3.168, 4.014, 15.762], [-10.153, 3.998, 15.791], [-14.45, 3.224, 16.731], [-10.978, -0.208, 16.61], [-4.044, -0.195, 16.684], [-0.587, 3.214, 16.691], [-7.541, 3.137, 16.661], [-1.453, 0.727, 17.573], [-15.298, 0.727, 17.545], [-8.434, 0.625, 17.477], [-4.928, 3.997, 17.483], [-11.866, 4.004, 17.549], [-17.034, 2.408, 17.55], [-13.601, -0.995, 17.552], [-6.695, -1.036, 17.514], [-3.179, 2.378, 17.525], [-10.141, 2.324, 17.531], [-16.169, -1.776, 18.463], [-12.674, 1.505, 18.37], [-5.799, 1.482, 18.329], [-2.281, 4.872, 18.464], [-9.314, -1.874, 18.403], [-1.472, 2.394, 19.285], [-15.301, 2.389, 19.326], [-8.37, 2.272, 19.204], [-4.936, -0.992, 19.226], [-11.866, -0.977, 19.268], [-17.043, 0.735, 19.258], [-13.556, -2.654, 19.334], [-6.663, 3.952, 19.239], [-3.211, 0.699, 19.244], [-10.142, 0.664, 19.248], [-14.402, -0.079, 20.114], [-11.064, 3.161, 20.204], [-4.128, 3.178, 20.026], [-0.556, -0.117, 20.185], [-7.518, -0.181, 20.016]]}}, {"contact_face": "(100)", "contact_strains_percent": [-2.7, -6.4], "area_angstrom2": 64.1, "formula": "Ni49Sc24Si77", "electron_barrier_eV": 0.43, "hole_barrier_eV": 0.69, "interface_energy_J_per_m2": -0.52, "rough_electron_barriers_at_the_semiconductors_upper_and_lower_faces_from_the_field_in_its_middle_eV": [0.37, 0.48], "depth_of_the_deepest_atom_whose_bonding_differs_from_the_bulks_angstrom": 4.0, "k_mesh": [4, 4, 1], "largest_force_eV_per_angstrom": 0.054, "relaxation_settled": true, "thickest_mixed_layer_angstrom": 3.7, "contact_atoms": 73, "contact_atoms_over_3.6_angstrom_from_the_semiconductors": 30, "structure_from_the_learned_potential": {"lattice_angstrom": [[0.0, 6.662, 0.0], [-9.616, -3.331, 0.0], [2.905, 4.323, 37.609]], "species": ["Sc", "Sc", "Sc", "Ni", "Ni", "Ni", "Ni", "Ni", "Ni", "Sc", "Sc", "Sc", "Si", "Si", "Ni", "Ni", "Ni", "Si", "Si", "Si", "Ni", "Si", "Ni", "Si", "Ni", "Si", "Si", "Sc", "Sc", "Si", "Si", "Si", "Si", "Si", "Si", "Si", "Si", "Si", "Si", "Si", "Si", "Si", "Si", "Si", "Si", "Si", "Si", "Si", "Si", "Si", "Si", "Si", "Si", "Si", "Si", "Si", "Si", "Si", "Si", "Si", "Si", "Si", "Si", "Si", "Si", "Si", "Si", "Si", "Si", "Si", "Si", "Si", "Si", "Si", "Si", "Si", "Si", "Si", "Si", "Si", "Si", "Si", "Si", "Si", "Si", "Si", "Si", "Si", "Si", "Sc", "Ni", "Sc", "Si", "Si", "Si", "Si", "Ni", "Si", "Ni", "Ni", "Ni", "Ni", "Ni", "Ni", "Si", "Sc", "Sc", "Si", "Si", "Ni", "Ni", "Ni", "Ni", "Ni", "Sc", "Sc", "Sc", "Ni", "Ni", "Ni", "Ni", "Ni", "Ni", "Sc", "Sc", "Sc", "Ni", "Ni", "Ni", "Ni", "Ni", "Ni", "Sc", "Sc", "Sc", "Ni", "Ni", "Ni", "Ni", "Ni", "Ni", "Sc", "Sc", "Sc", "Ni", "Ni", "Ni", "Ni", "Ni", "Ni"], "cartesian_positions_angstrom": [[-4.298, 0.019, -15.424], [-1.024, 3.323, -15.338], [-7.427, 3.367, -15.229], [-3.436, 4.137, -14.684], [-1.952, 5.91, -14.362], [-6.589, 0.842, -14.34], [-8.226, -0.782, -14.331], [-0.274, 0.885, -14.267], [-5.019, 2.494, -14.207], [-2.734, 1.596, -13.469], [-9.165, 1.83, -13.43], [-5.534, -1.702, -13.37], [-2.144, 4.146, -12.924], [-8.182, -2.323, -12.638], [-0.35, 2.847, -12.467], [-6.813, 2.497, -12.377], [-4.994, 0.56, -12.261], [-7.421, 0.094, -12.271], [-0.834, 0.628, -11.889], [-4.597, 2.849, -11.856], [-2.677, -0.657, -11.805], [-0.774, 4.838, -10.939], [-2.57, 3.426, -10.75], [-4.596, -1.196, -10.707], [-8.754, 3.095, -10.678], [-3.352, 1.194, -10.589], [-6.533, 3.885, -10.494], [-6.289, 1.096, -10.042], [-9.124, -0.879, -10.032], [-1.959, 3.327, -8.47], [-9.519, 3.273, -8.457], [-3.857, 0.051, -8.422], [-5.779, 3.389, -8.244], [-7.666, 0.008, -8.011], [-1.861, 1.112, -7.551], [-3.807, 4.466, -7.516], [-0.049, 4.445, -7.471], [-7.719, -2.247, -7.402], [-5.705, 1.158, -7.397], [-7.693, -2.221, -5.104], [-3.846, 4.442, -5.104], [-5.77, 1.11, -5.104], [0.0, 4.442, -5.104], [-1.923, 1.11, -5.104], [-5.77, -1.11, -4.318], [-1.923, 5.552, -4.318], [-3.846, 2.221, -4.318], [-7.693, 2.221, -4.318], [0.0, 2.221, -4.318], [-5.77, -1.11, -1.963], [-1.923, 5.552, -1.963], [-3.846, 2.221, -1.963], [-7.693, 2.221, -1.963], [0.0, 2.221, -1.963], [-3.846, 0.0, -1.178], [0.0, 6.662, -1.178], [-1.923, 3.331, -1.178], [-5.77, 3.331, -1.178], [-7.693, 0.0, -1.178], [-3.846, 0.0, 1.178], [0.0, 6.662, 1.178], [-1.923, 3.331, 1.178], [-5.77, 3.331, 1.178], [-7.693, 0.0, 1.178], [-1.923, 1.11, 1.963], [-7.693, -2.221, 1.963], [0.0, 4.442, 1.963], [-3.846, 4.442, 1.963], [-5.77, 1.11, 1.963], [-1.923, 1.11, 4.318], [-7.693, -2.221, 4.318], [0.0, 4.442, 4.318], [-3.846, 4.442, 4.318], [-5.77, 1.11, 4.318], [0.0, 2.221, 5.104], [-5.77, -1.11, 5.104], [-7.693, 2.221, 5.104], [-1.923, 5.552, 5.104], [-3.846, 2.221, 5.104], [-3.81, 2.264, 7.427], [-5.838, -1.105, 7.447], [-1.92, 5.6, 7.463], [-7.74, 2.106, 7.508], [-9.585, -1.095, 7.468], [-5.796, 3.25, 8.156], [-3.871, 0.066, 8.246], [-1.896, 3.377, 8.297], [-9.592, 3.371, 8.285], [-7.743, -0.083, 8.55], [-5.452, -1.332, 10.114], [-0.619, 3.143, 10.308], [-1.992, 5.729, 10.297], [-5.784, 2.721, 10.466], [-9.45, -2.414, 10.54], [-2.878, 3.182, 10.543], [-4.099, 1.007, 10.615], [-7.894, -0.754, 10.749], [-8.772, 1.254, 11.491], [-2.125, 1.403, 11.744], [-6.441, 1.066, 11.825], [-7.471, 3.439, 11.891], [-0.365, 6.274, 12.255], [-1.653, 4.028, 12.436], [-4.412, -0.281, 12.383], [-6.528, -1.248, 12.583], [-4.174, 3.486, 12.906], [-9.416, -1.034, 13.031], [-2.417, -0.473, 13.283], [-6.506, 2.298, 13.79], [-8.723, 1.7, 13.91], [-2.214, 1.872, 14.232], [-7.02, 0.081, 14.274], [-5.179, -1.467, 14.421], [-0.552, 0.158, 14.518], [-4.467, 0.859, 14.922], [-1.497, 4.261, 15.061], [-7.731, -2.366, 15.086], [-0.663, 1.824, 16.128], [-7.08, 1.794, 15.996], [-3.828, 5.032, 16.266], [-8.675, 0.127, 15.982], [-5.325, 3.294, 15.784], [-2.28, 0.114, 16.071], [-6.207, -0.649, 16.9], [-3.033, 2.586, 16.954], [-9.411, 2.614, 16.887], [-0.589, 3.485, 17.85], [-6.962, 3.51, 17.751], [-3.81, 0.138, 17.897], [-8.577, -1.496, 17.814], [-5.428, 1.786, 17.77], [-2.163, 5.154, 17.903], [-7.79, 1.002, 18.698], [-4.614, 4.303, 18.714], [-1.379, 0.968, 18.717], [-0.536, 5.114, 19.632], [-6.974, -1.507, 19.645], [-3.833, 1.859, 19.6], [-8.575, 3.482, 19.591], [-5.423, 0.188, 19.662], [-2.181, 3.473, 19.646], [-6.169, 2.646, 20.543], [-3.024, -0.666, 20.501], [-9.362, -0.675, 20.488], [-0.64, 0.102, 21.352], [-6.986, 0.193, 21.494], [-3.784, 3.504, 21.442], [-8.554, 1.874, 21.449], [-5.355, -1.46, 21.473], [-2.246, 1.771, 21.389]]}, "structure_relaxed_in_r2scan": {"lattice_angstrom": [[0.0, 6.662, 0.0], [-9.616, -3.331, 0.0], [2.918, 4.285, 37.652]], "species": ["Sc", "Sc", "Sc", "Ni", "Ni", "Ni", "Ni", "Ni", "Ni", "Sc", "Sc", "Sc", "Si", "Si", "Ni", "Ni", "Ni", "Si", "Si", "Si", "Ni", "Si", "Ni", "Si", "Ni", "Si", "Si", "Sc", "Sc", "Si", "Si", "Si", "Si", "Si", "Si", "Si", "Si", "Si", "Si", "Si", "Si", "Si", "Si", "Si", "Si", "Si", "Si", "Si", "Si", "Si", "Si", "Si", "Si", "Si", "Si", "Si", "Si", "Si", "Si", "Si", "Si", "Si", "Si", "Si", "Si", "Si", "Si", "Si", "Si", "Si", "Si", "Si", "Si", "Si", "Si", "Si", "Si", "Si", "Si", "Si", "Si", "Si", "Si", "Si", "Si", "Si", "Si", "Si", "Si", "Sc", "Ni", "Sc", "Si", "Si", "Si", "Si", "Ni", "Si", "Ni", "Ni", "Ni", "Ni", "Ni", "Ni", "Si", "Sc", "Sc", "Si", "Si", "Ni", "Ni", "Ni", "Ni", "Ni", "Sc", "Sc", "Sc", "Ni", "Ni", "Ni", "Ni", "Ni", "Ni", "Sc", "Sc", "Sc", "Ni", "Ni", "Ni", "Ni", "Ni", "Ni", "Sc", "Sc", "Sc", "Ni", "Ni", "Ni", "Ni", "Ni", "Ni", "Sc", "Sc", "Sc", "Ni", "Ni", "Ni", "Ni", "Ni", "Ni"], "cartesian_positions_angstrom": [[-4.313, 0.024, -15.462], [-1.039, 3.327, -15.346], [-7.438, 3.386, -15.247], [-3.44, 4.179, -14.712], [-1.962, 5.932, -14.348], [-6.587, 0.865, -14.352], [-8.234, -0.755, -14.308], [-0.264, 0.904, -14.311], [-5.026, 2.532, -14.204], [-2.762, 1.614, -13.508], [-9.154, 1.816, -13.468], [-5.544, -1.684, -13.385], [-2.194, 4.174, -12.92], [-8.19, -2.344, -12.664], [-0.419, 2.858, -12.513], [-6.802, 2.478, -12.365], [-4.99, 0.562, -12.278], [-7.422, 0.067, -12.257], [-0.838, 0.61, -11.977], [-4.612, 2.857, -11.861], [-2.733, -0.602, -11.854], [-0.831, 4.873, -10.956], [-2.685, 3.553, -10.703], [-4.586, -1.265, -10.682], [-8.784, 3.108, -10.687], [-3.326, 1.261, -10.602], [-6.565, 3.871, -10.495], [-6.224, 1.024, -10.061], [-9.131, -0.863, -10.113], [-1.959, 3.34, -8.455], [-9.513, 3.283, -8.453], [-3.856, 0.043, -8.463], [-5.774, 3.379, -8.249], [-7.674, 0.001, -8.042], [-1.864, 1.106, -7.557], [-3.814, 4.478, -7.504], [-0.04, 4.452, -7.47], [-7.706, -2.26, -7.402], [-5.7, 1.139, -7.398], [-7.693, -2.221, -5.104], [-3.846, 4.442, -5.104], [-5.77, 1.11, -5.104], [0.0, 4.442, -5.104], [-1.923, 1.11, -5.104], [-5.77, -1.11, -4.318], [-1.923, 5.552, -4.318], [-3.846, 2.221, -4.318], [-7.693, 2.221, -4.318], [0.0, 2.221, -4.318], [-5.77, -1.11, -1.963], [-1.923, 5.552, -1.963], [-3.846, 2.221, -1.963], [-7.693, 2.221, -1.963], [0.0, 2.221, -1.963], [-3.846, 0.0, -1.178], [0.0, 6.662, -1.178], [-1.923, 3.331, -1.178], [-5.77, 3.331, -1.178], [-7.693, 0.0, -1.178], [-3.846, 0.0, 1.178], [0.0, 6.662, 1.178], [-1.923, 3.331, 1.178], [-5.77, 3.331, 1.178], [-7.693, 0.0, 1.178], [-1.923, 1.11, 1.963], [-7.693, -2.221, 1.963], [0.0, 4.442, 1.963], [-3.846, 4.442, 1.963], [-5.77, 1.11, 1.963], [-1.923, 1.11, 4.318], [-7.693, -2.221, 4.318], [0.0, 4.442, 4.318], [-3.846, 4.442, 4.318], [-5.77, 1.11, 4.318], [0.0, 2.221, 5.104], [-5.77, -1.11, 5.104], [-7.693, 2.221, 5.104], [-1.923, 5.552, 5.104], [-3.846, 2.221, 5.104], [-3.772, 2.284, 7.432], [-5.811, -1.091, 7.439], [-1.884, 5.599, 7.455], [-7.713, 2.128, 7.516], [-9.555, -1.07, 7.439], [-5.76, 3.262, 8.175], [-3.845, 0.071, 8.24], [-1.846, 3.387, 8.334], [-9.566, 3.405, 8.278], [-7.714, -0.078, 8.534], [-5.413, -1.331, 10.129], [-0.687, 3.137, 10.377], [-1.961, 5.736, 10.294], [-5.792, 2.748, 10.52], [-9.445, -2.387, 10.537], [-2.95, 3.248, 10.558], [-4.113, 1.043, 10.569], [-7.908, -0.727, 10.727], [-8.853, 1.28, 11.475], [-2.211, 1.431, 11.746], [-6.514, 1.09, 11.864], [-7.519, 3.466, 11.914], [-0.399, 6.339, 12.256], [-1.666, 4.074, 12.478], [-4.432, -0.209, 12.359], [-6.55, -1.22, 12.574], [-4.172, 3.488, 12.957], [-9.467, -1.004, 13.032], [-2.462, -0.488, 13.288], [-6.534, 2.291, 13.808], [-8.752, 1.653, 13.866], [-2.22, 1.817, 14.219], [-7.019, 0.068, 14.296], [-5.165, -1.46, 14.405], [-0.534, 0.095, 14.534], [-4.472, 0.854, 14.94], [-1.517, 4.237, 15.089], [-7.752, -2.369, 15.085], [-0.678, 1.81, 16.112], [-7.09, 1.793, 16.009], [-3.856, 5.03, 16.292], [-8.672, 0.11, 16.004], [-5.322, 3.289, 15.78], [-2.28, 0.088, 16.086], [-6.207, -0.668, 16.91], [-3.054, 2.568, 16.976], [-9.418, 2.601, 16.907], [-0.594, 3.461, 17.863], [-6.962, 3.496, 17.778], [-3.799, 0.125, 17.927], [-8.593, -1.528, 17.817], [-5.443, 1.762, 17.791], [-2.171, 5.129, 17.922], [-7.801, 0.982, 18.724], [-4.619, 4.288, 18.751], [-1.382, 0.947, 18.734], [-0.544, 5.094, 19.656], [-6.974, -1.529, 19.665], [-3.844, 1.839, 19.63], [-8.576, 3.459, 19.61], [-5.431, 0.162, 19.694], [-2.195, 3.454, 19.669], [-6.169, 2.62, 20.578], [-3.036, -0.676, 20.526], [-9.357, -0.707, 20.511], [-0.647, 0.086, 21.377], [-7.006, 0.162, 21.516], [-3.791, 3.488, 21.488], [-8.56, 1.854, 21.478], [-5.36, -1.484, 21.516], [-2.243, 1.753, 21.408]]}}, {"contact_face": "(111)", "contact_strains_percent": [5.1, 5.1], "area_angstrom2": 89.7, "formula": "Ni58Sc27Si109", "electron_barrier_eV": 0.4, "hole_barrier_eV": 0.72, "interface_energy_J_per_m2": -0.45, "rough_electron_barriers_at_the_semiconductors_upper_and_lower_faces_from_the_field_in_its_middle_eV": [0.5, 0.29], "depth_of_the_deepest_atom_whose_bonding_differs_from_the_bulks_angstrom": 3.9, "k_mesh": [4, 4, 1], "largest_force_eV_per_angstrom": 0.078, "relaxation_settled": true, "thickest_mixed_layer_angstrom": 3.0, "contact_atoms": 85, "contact_atoms_over_3.6_angstrom_from_the_semiconductors": 38, "structure_from_the_learned_potential": {"lattice_angstrom": [[-1.923, 9.993, 0.0], [-7.693, -6.662, 0.0], [-3.359, -3.5, 36.219]], "species": ["Sc", "Sc", "Sc", "Sc", "Ni", "Ni", "Ni", "Ni", "Sc", "Sc", "Sc", "Sc", "Si", "Ni", "Si", "Si", "Si", "Ni", "Ni", "Ni", "Ni", "Ni", "Ni", "Ni", "Si", "Si", "Ni", "Si", "Si", "Si", "Si", "Si", "Sc", "Ni", "Sc", "Si", "Si", "Si", "Si", "Si", "Si", "Si", "Si", "Si", "Si", "Si", "Si", "Si", "Si", "Si", "Si", "Si", "Si", "Si", "Si", "Si", "Si", "Si", "Si", "Si", "Si", "Si", "Si", "Si", "Si", "Si", "Si", "Si", "Si", "Si", "Si", "Si", "Si", "Si", "Si", "Si", "Si", "Si", "Si", "Si", "Si", "Si", "Si", "Si", "Si", "Si", "Si", "Si", "Si", "Si", "Si", "Si", "Si", "Si", "Si", "Si", "Si", "Si", "Si", "Si", "Si", "Si", "Si", "Si", "Si", "Si", "Si", "Si", "Si", "Si", "Si", "Si", "Si", "Si", "Si", "Si", "Si", "Si", "Si", "Sc", "Si", "Si", "Ni", "Si", "Ni", "Si", "Si", "Si", "Ni", "Si", "Ni", "Si", "Si", "Ni", "Ni", "Ni", "Ni", "Ni", "Ni", "Si", "Si", "Si", "Ni", "Ni", "Si", "Si", "Sc", "Sc", "Sc", "Sc", "Ni", "Ni", "Ni", "Ni", "Sc", "Sc", "Sc", "Sc", "Ni", "Ni", "Ni", "Ni", "Ni", "Ni", "Ni", "Ni", "Ni", "Ni", "Ni", "Ni", "Sc", "Sc", "Sc", "Sc", "Ni", "Ni", "Ni", "Ni", "Sc", "Sc", "Sc", "Sc", "Ni", "Ni", "Ni", "Ni", "Ni", "Ni", "Ni", "Ni", "Ni", "Ni", "Ni", "Ni"], "cartesian_positions_angstrom": [[-3.605, -0.888, -14.68], [-7.59, -4.339, -14.607], [-4.574, 4.107, -14.571], [-8.476, 0.748, -14.496], [-6.453, -1.552, -14.232], [-2.732, 1.957, -14.129], [-7.504, 3.628, -14.037], [-3.631, 6.842, -13.9], [-4.614, -3.644, -13.79], [-5.638, 1.45, -13.539], [-1.656, 4.539, -13.513], [-0.783, -0.523, -13.209], [-3.167, 0.662, -12.416], [-7.23, -0.322, -12.341], [-5.287, -1.353, -12.32], [-6.523, -5.323, -12.23], [-4.072, 5.493, -12.126], [-6.882, -3.023, -12.19], [-3.848, 2.965, -12.049], [-1.218, 2.027, -12.043], [-6.11, 4.367, -11.988], [-3.182, -1.772, -11.97], [-7.742, 2.339, -11.953], [-1.876, 6.812, -11.875], [-4.863, -3.569, -10.958], [-8.29, -1.699, -10.94], [-4.823, 0.406, -10.819], [-5.672, 2.562, -10.667], [-1.717, 8.891, -10.551], [-3.619, 7.326, -10.519], [-2.331, 3.44, -10.475], [-7.324, 0.696, -10.403], [-2.093, 0.15, -10.132], [-4.437, 4.462, -10.041], [-7.557, -4.172, -9.787], [-4.113, 0.045, -8.467], [-5.507, -3.298, -8.419], [-5.767, 3.329, -8.35], [-9.571, 3.267, -8.283], [-3.83, 6.728, -8.267], [-7.664, 0.063, -8.186], [-1.924, 3.32, -8.122], [-7.57, -2.216, -7.536], [-3.864, 4.484, -7.513], [-7.647, 4.487, -7.524], [-2.015, 1.054, -7.478], [-3.782, -2.099, -7.461], [-1.907, 7.747, -7.402], [-5.792, 1.194, -7.379], [-7.693, -2.221, -5.104], [-1.923, 7.773, -5.104], [-5.77, 1.11, -5.104], [-7.693, 4.442, -5.104], [-1.923, 1.11, -5.104], [-3.846, 4.442, -5.104], [-3.846, -2.221, -5.104], [-5.77, -1.11, -4.318], [-7.693, 2.221, -4.318], [-3.846, 2.221, -4.318], [-5.77, 5.552, -4.318], [-7.693, -4.442, -4.318], [-1.923, 5.552, -4.318], [-1.923, -1.11, -4.318], [-5.77, -1.11, -1.963], [-7.693, 2.221, -1.963], [-3.846, 2.221, -1.963], [-5.77, 5.552, -1.963], [-7.693, -4.442, -1.963], [-1.923, 5.552, -1.963], [-1.923, -1.11, -1.963], [-3.846, 0.0, -1.178], [-5.77, 3.331, -1.178], [-1.923, 3.331, -1.178], [-3.846, 6.662, -1.178], [-5.77, -3.331, -1.178], [-7.693, 0.0, -1.178], [-1.923, 9.993, -1.178], [-3.846, 0.0, 1.178], [-5.77, 3.331, 1.178], [-1.923, 3.331, 1.178], [-3.846, 6.662, 1.178], [-5.77, -3.331, 1.178], [-7.693, 0.0, 1.178], [-1.923, 9.993, 1.178], [-1.923, 1.11, 1.963], [-3.846, 4.442, 1.963], [-7.693, -2.221, 1.963], [-1.923, 7.773, 1.963], [-3.846, -2.221, 1.963], [-5.77, 1.11, 1.963], [-7.693, 4.442, 1.963], [-1.923, 1.11, 4.318], [-3.846, 4.442, 4.318], [-7.693, -2.221, 4.318], [-1.923, 7.773, 4.318], [-3.846, -2.221, 4.318], [-5.77, 1.11, 4.318], [-7.693, 4.442, 4.318], [-7.693, -4.442, 5.104], [-1.923, 5.552, 5.104], [-5.77, -1.11, 5.104], [-7.693, 2.221, 5.104], [-1.923, -1.11, 5.104], [-3.846, 2.221, 5.104], [-5.77, 5.552, 5.104], [-7.804, 2.229, 7.399], [-1.829, -1.057, 7.442], [-3.852, 2.238, 7.47], [-5.822, 5.582, 7.473], [-5.798, -1.135, 7.463], [-1.949, 5.536, 7.513], [-7.628, -4.496, 7.526], [-3.825, -0.012, 8.059], [-5.873, 3.3, 8.133], [-7.717, 0.045, 8.209], [-3.892, 6.723, 8.26], [-1.875, 3.27, 8.272], [-5.765, -3.298, 8.46], [-9.572, 3.319, 8.538], [-3.986, 4.322, 9.882], [-3.645, -0.474, 10.291], [-6.658, 3.292, 10.397], [-6.672, -4.207, 10.508], [-7.947, 0.465, 10.514], [-4.936, -2.363, 10.582], [-4.532, 7.15, 10.546], [-1.371, 3.101, 10.64], [-7.169, -1.976, 10.789], [-8.908, 3.1, 10.72], [-6.312, 5.564, 11.094], [-5.666, -0.025, 11.254], [-1.42, -0.433, 11.262], [-4.712, 2.022, 11.42], [-1.599, 5.311, 11.436], [-7.208, 1.878, 12.184], [-2.961, 3.166, 12.26], [-0.717, 1.655, 12.28], [-3.146, 0.515, 12.381], [-5.6, 3.9, 12.466], [-1.682, 7.329, 12.525], [-8.047, 4.49, 12.539], [-3.704, 5.394, 12.548], [-3.942, 7.77, 12.666], [-6.303, -2.912, 12.732], [-4.46, -1.416, 12.748], [-7.087, -0.62, 12.874], [-1.183, 4.284, 13.959], [-2.248, 9.548, 13.98], [-6.012, 6.118, 14.079], [-5.164, 1.175, 14.062], [-8.019, 0.654, 14.397], [-4.053, 4.045, 14.424], [-6.971, -4.539, 14.442], [-3.194, -1.026, 14.52], [-2.277, 1.677, 14.812], [-7.012, 3.348, 14.965], [-3.102, 6.731, 15.044], [-6.036, -1.704, 15.162], [-1.706, -0.77, 16.411], [-5.55, -4.153, 16.407], [-2.663, 4.196, 16.364], [-6.544, 0.901, 16.374], [-3.62, -2.461, 16.454], [-7.493, -5.808, 16.394], [-4.601, 2.567, 16.33], [-8.445, -0.789, 16.354], [-4.133, 0.077, 16.441], [-7.978, -3.313, 16.35], [-5.064, 5.037, 16.413], [-8.934, 1.716, 16.356], [-2.207, 1.736, 17.812], [-6.034, -1.615, 18.018], [-3.184, 6.677, 17.961], [-6.98, 3.387, 17.945], [-6.044, 6.105, 18.357], [-2.109, 9.434, 18.29], [-5.138, 1.246, 18.301], [-1.243, 4.518, 18.282], [-3.132, -1.034, 18.696], [-7.026, -4.41, 18.65], [-4.107, 3.913, 18.754], [-7.984, 0.609, 18.677], [-4.612, 6.411, 20.287], [-8.402, 3.1, 20.252], [-3.643, 1.438, 20.173], [-7.517, -1.877, 20.203], [-6.509, 4.785, 20.36], [-2.673, 8.081, 20.198], [-5.554, -0.176, 20.202], [-1.716, 3.107, 20.177], [-5.08, -2.733, 20.242], [-1.221, 0.596, 20.076], [-6.015, 2.295, 20.314], [-2.2, 5.588, 20.274]]}, "structure_relaxed_in_r2scan": {"lattice_angstrom": [[-1.923, 9.993, 0.0], [-7.693, -6.662, 0.0], [-3.333, -3.532, 36.222]], "species": ["Sc", "Sc", "Sc", "Sc", "Ni", "Ni", "Ni", "Ni", "Sc", "Sc", "Sc", "Sc", "Si", "Ni", "Si", "Si", "Si", "Ni", "Ni", "Ni", "Ni", "Ni", "Ni", "Ni", "Si", "Si", "Ni", "Si", "Si", "Si", "Si", "Si", "Sc", "Ni", "Sc", "Si", "Si", "Si", "Si", "Si", "Si", "Si", "Si", "Si", "Si", "Si", "Si", "Si", "Si", "Si", "Si", "Si", "Si", "Si", "Si", "Si", "Si", "Si", "Si", "Si", "Si", "Si", "Si", "Si", "Si", "Si", "Si", "Si", "Si", "Si", "Si", "Si", "Si", "Si", "Si", "Si", "Si", "Si", "Si", "Si", "Si", "Si", "Si", "Si", "Si", "Si", "Si", "Si", "Si", "Si", "Si", "Si", "Si", "Si", "Si", "Si", "Si", "Si", "Si", "Si", "Si", "Si", "Si", "Si", "Si", "Si", "Si", "Si", "Si", "Si", "Si", "Si", "Si", "Si", "Si", "Si", "Si", "Si", "Si", "Sc", "Si", "Si", "Ni", "Si", "Ni", "Si", "Si", "Si", "Ni", "Si", "Ni", "Si", "Si", "Ni", "Ni", "Ni", "Ni", "Ni", "Ni", "Si", "Si", "Si", "Ni", "Ni", "Si", "Si", "Sc", "Sc", "Sc", "Sc", "Ni", "Ni", "Ni", "Ni", "Sc", "Sc", "Sc", "Sc", "Ni", "Ni", "Ni", "Ni", "Ni", "Ni", "Ni", "Ni", "Ni", "Ni", "Ni", "Ni", "Sc", "Sc", "Sc", "Sc", "Ni", "Ni", "Ni", "Ni", "Sc", "Sc", "Sc", "Sc", "Ni", "Ni", "Ni", "Ni", "Ni", "Ni", "Ni", "Ni", "Ni", "Ni", "Ni", "Ni"], "cartesian_positions_angstrom": [[-3.622, -0.841, -14.68], [-7.614, -4.325, -14.61], [-4.573, 4.13, -14.575], [-8.487, 0.778, -14.507], [-6.472, -1.513, -14.24], [-2.762, 1.997, -14.132], [-7.527, 3.641, -14.035], [-3.655, 6.879, -13.902], [-4.625, -3.611, -13.812], [-5.645, 1.489, -13.529], [-1.685, 4.574, -13.528], [-0.794, -0.511, -13.216], [-3.189, 0.697, -12.434], [-7.272, -0.285, -12.372], [-5.334, -1.341, -12.302], [-6.52, -5.292, -12.237], [-4.102, 5.544, -12.146], [-6.894, -3.019, -12.21], [-3.848, 3.013, -12.043], [-1.24, 2.085, -12.043], [-6.114, 4.397, -11.989], [-3.24, -1.734, -11.943], [-7.748, 2.388, -11.941], [-1.878, 6.791, -11.885], [-4.853, -3.55, -10.99], [-8.276, -1.69, -10.948], [-4.817, 0.438, -10.827], [-5.657, 2.6, -10.664], [-1.75, 8.836, -10.567], [-3.644, 7.396, -10.536], [-2.335, 3.498, -10.475], [-7.316, 0.729, -10.432], [-2.071, 0.266, -10.17], [-4.423, 4.569, -10.025], [-7.529, -4.12, -9.811], [-4.089, 0.014, -8.478], [-5.505, -3.31, -8.393], [-5.772, 3.318, -8.354], [-9.59, 3.249, -8.288], [-3.839, 6.676, -8.3], [-7.664, 0.046, -8.216], [-1.896, 3.28, -8.108], [-7.555, -2.226, -7.52], [-3.846, 4.439, -7.503], [-7.659, 4.46, -7.513], [-2.015, 1.016, -7.449], [-3.764, -2.124, -7.455], [-1.916, 7.718, -7.415], [-5.774, 1.17, -7.392], [-7.693, -2.221, -5.104], [-1.923, 7.773, -5.104], [-5.77, 1.11, -5.104], [-7.693, 4.442, -5.104], [-1.923, 1.11, -5.104], [-3.846, 4.442, -5.104], [-3.846, -2.221, -5.104], [-5.77, -1.11, -4.318], [-7.693, 2.221, -4.318], [-3.846, 2.221, -4.318], [-5.77, 5.552, -4.318], [-7.693, -4.442, -4.318], [-1.923, 5.552, -4.318], [-1.923, -1.11, -4.318], [-5.77, -1.11, -1.963], [-7.693, 2.221, -1.963], [-3.846, 2.221, -1.963], [-5.77, 5.552, -1.963], [-7.693, -4.442, -1.963], [-1.923, 5.552, -1.963], [-1.923, -1.11, -1.963], [-3.846, 0.0, -1.178], [-5.77, 3.331, -1.178], [-1.923, 3.331, -1.178], [-3.846, 6.662, -1.178], [-5.77, -3.331, -1.178], [-7.693, 0.0, -1.178], [-1.923, 9.993, -1.178], [-3.846, 0.0, 1.178], [-5.77, 3.331, 1.178], [-1.923, 3.331, 1.178], [-3.846, 6.662, 1.178], [-5.77, -3.331, 1.178], [-7.693, 0.0, 1.178], [-1.923, 9.993, 1.178], [-1.923, 1.11, 1.963], [-3.846, 4.442, 1.963], [-7.693, -2.221, 1.963], [-1.923, 7.773, 1.963], [-3.846, -2.221, 1.963], [-5.77, 1.11, 1.963], [-7.693, 4.442, 1.963], [-1.923, 1.11, 4.318], [-3.846, 4.442, 4.318], [-7.693, -2.221, 4.318], [-1.923, 7.773, 4.318], [-3.846, -2.221, 4.318], [-5.77, 1.11, 4.318], [-7.693, 4.442, 4.318], [-7.693, -4.442, 5.104], [-1.923, 5.552, 5.104], [-5.77, -1.11, 5.104], [-7.693, 2.221, 5.104], [-1.923, -1.11, 5.104], [-3.846, 2.221, 5.104], [-5.77, 5.552, 5.104], [-7.826, 2.259, 7.397], [-1.838, -1.045, 7.432], [-3.856, 2.253, 7.469], [-5.83, 5.6, 7.47], [-5.814, -1.126, 7.46], [-1.948, 5.556, 7.515], [-7.633, -4.49, 7.522], [-3.842, 0.005, 8.052], [-5.883, 3.318, 8.139], [-7.722, 0.08, 8.209], [-3.893, 6.74, 8.257], [-1.867, 3.285, 8.286], [-5.77, -3.288, 8.46], [-9.592, 3.329, 8.537], [-3.99, 4.331, 9.921], [-3.652, -0.459, 10.286], [-6.691, 3.33, 10.417], [-6.654, -4.216, 10.522], [-7.943, 0.386, 10.53], [-4.95, -2.344, 10.554], [-4.558, 7.184, 10.543], [-1.375, 3.095, 10.65], [-7.189, -2.005, 10.856], [-8.938, 3.165, 10.727], [-6.321, 5.593, 11.128], [-5.664, -0.038, 11.282], [-1.441, -0.521, 11.28], [-4.737, 2.02, 11.423], [-1.638, 5.299, 11.437], [-7.208, 1.844, 12.165], [-2.964, 3.16, 12.273], [-0.744, 1.61, 12.269], [-3.15, 0.536, 12.373], [-5.617, 3.886, 12.46], [-1.632, 7.304, 12.545], [-8.065, 4.501, 12.547], [-3.7, 5.367, 12.591], [-3.905, 7.702, 12.681], [-6.209, -2.931, 12.736], [-4.413, -1.444, 12.75], [-7.034, -0.663, 12.928], [-1.152, 4.249, 13.96], [-2.236, 9.532, 13.983], [-5.978, 6.11, 14.114], [-5.166, 1.142, 14.065], [-7.994, 0.642, 14.412], [-4.048, 4.004, 14.431], [-6.962, -4.539, 14.435], [-3.15, -1.024, 14.501], [-2.282, 1.644, 14.826], [-7.012, 3.334, 14.968], [-3.068, 6.712, 15.085], [-6.008, -1.727, 15.193], [-1.689, -0.779, 16.404], [-5.543, -4.172, 16.413], [-2.654, 4.183, 16.359], [-6.53, 0.903, 16.391], [-3.6, -2.462, 16.454], [-7.5, -5.813, 16.378], [-4.595, 2.561, 16.341], [-8.422, -0.8, 16.367], [-4.107, 0.069, 16.43], [-7.982, -3.326, 16.343], [-5.056, 5.017, 16.417], [-8.918, 1.713, 16.368], [-2.198, 1.747, 17.808], [-6.02, -1.618, 18.045], [-3.182, 6.686, 17.983], [-6.958, 3.392, 17.94], [-6.038, 6.111, 18.36], [-2.107, 9.434, 18.294], [-5.12, 1.217, 18.303], [-1.237, 4.507, 18.282], [-3.119, -1.025, 18.697], [-7.028, -4.432, 18.642], [-4.09, 3.912, 18.755], [-7.98, 0.604, 18.684], [-4.605, 6.401, 20.291], [-8.398, 3.109, 20.239], [-3.636, 1.439, 20.179], [-7.513, -1.886, 20.201], [-6.503, 4.782, 20.356], [-2.652, 8.069, 20.203], [-5.539, -0.171, 20.217], [-1.724, 3.102, 20.176], [-5.067, -2.751, 20.264], [-1.228, 0.579, 20.086], [-6.004, 2.301, 20.303], [-2.182, 5.583, 20.273]]}}, {"contact_face": "(111)", "contact_strains_percent": [5.1, 5.1], "area_angstrom2": 89.7, "formula": "Ni49Sc28Si112", "electron_barrier_eV": 0.37, "hole_barrier_eV": 0.75, "interface_energy_J_per_m2": -0.42, "rough_electron_barriers_at_the_semiconductors_upper_and_lower_faces_from_the_field_in_its_middle_eV": [0.31, 0.43], "depth_of_the_deepest_atom_whose_bonding_differs_from_the_bulks_angstrom": 3.9, "k_mesh": [4, 4, 1], "largest_force_eV_per_angstrom": 0.114, "relaxation_settled": true, "thickest_mixed_layer_angstrom": 3.6, "contact_atoms": 77, "contact_atoms_over_3.6_angstrom_from_the_semiconductors": 33, "structure_from_the_learned_potential": {"lattice_angstrom": [[-1.923, 9.993, 0.0], [-7.693, -6.662, 0.0], [-2.535, 0.748, 36.054]], "species": ["Sc", "Sc", "Sc", "Sc", "Si", "Ni", "Ni", "Ni", "Sc", "Sc", "Sc", "Sc", "Ni", "Si", "Si", "Si", "Si", "Ni", "Ni", "Ni", "Ni", "Ni", "Ni", "Ni", "Si", "Si", "Sc", "Sc", "Si", "Si", "Si", "Si", "Si", "Si", "Si", "Si", "Si", "Si", "Si", "Si", "Si", "Si", "Si", "Si", "Si", "Si", "Si", "Si", "Si", "Si", "Si", "Si", "Si", "Si", "Si", "Si", "Si", "Si", "Si", "Si", "Si", "Si", "Si", "Si", "Si", "Si", "Si", "Si", "Si", "Si", "Si", "Si", "Si", "Si", "Si", "Si", "Si", "Si", "Si", "Si", "Si", "Si", "Si", "Si", "Si", "Si", "Si", "Si", "Si", "Si", "Si", "Si", "Si", "Si", "Si", "Si", "Si", "Si", "Si", "Si", "Si", "Si", "Si", "Si", "Si", "Si", "Si", "Si", "Si", "Si", "Si", "Si", "Si", "Si", "Si", "Si", "Si", "Si", "Si", "Sc", "Si", "Si", "Si", "Si", "Si", "Si", "Si", "Si", "Sc", "Ni", "Ni", "Ni", "Ni", "Si", "Ni", "Si", "Si", "Si", "Si", "Si", "Ni", "Sc", "Sc", "Sc", "Sc", "Ni", "Ni", "Ni", "Ni", "Sc", "Sc", "Sc", "Sc", "Ni", "Ni", "Ni", "Ni", "Ni", "Ni", "Ni", "Ni", "Ni", "Ni", "Ni", "Ni", "Sc", "Sc", "Sc", "Sc", "Ni", "Ni", "Ni", "Ni", "Sc", "Sc", "Sc", "Sc", "Ni", "Ni", "Ni", "Ni", "Ni", "Ni", "Ni", "Ni", "Ni", "Ni", "Ni", "Ni"], "cartesian_positions_angstrom": [[-2.072, 4.879, -14.867], [-1.271, -0.073, -14.809], [-6.052, 1.578, -14.789], [-5.02, -3.355, -14.726], [-4.073, 7.098, -14.256], [-3.123, 2.126, -14.24], [-8.006, 3.822, -14.253], [-6.89, -1.136, -14.243], [-5.022, 4.227, -13.879], [-8.927, 0.965, -13.861], [-7.855, -4.0, -13.862], [-4.072, -0.466, -13.622], [-2.994, 5.92, -12.532], [-2.481, 3.394, -12.49], [-9.424, 3.372, -12.443], [-6.622, 0.24, -12.388], [-7.419, 5.035, -12.389], [-8.423, -1.674, -12.332], [-3.596, 8.41, -12.211], [-7.193, 2.542, -12.279], [-5.96, -2.353, -12.256], [-5.437, 6.31, -12.169], [-1.954, 1.11, -12.183], [-4.54, 2.01, -12.11], [-4.336, 4.43, -11.192], [-4.004, -1.658, -11.198], [-8.835, 1.036, -10.668], [-7.918, -3.948, -10.655], [-3.625, 0.557, -10.613], [-3.837, 6.848, -10.53], [-5.903, 2.827, -10.512], [-7.068, -1.199, -10.513], [-1.132, -0.103, -10.461], [-5.189, -3.547, -10.456], [-2.035, 4.92, -10.457], [-1.906, 3.458, -8.365], [-0.098, -0.006, -8.306], [-7.611, -0.068, -8.345], [-3.835, 0.113, -8.279], [-3.89, 6.696, -8.214], [-5.8, 3.274, -8.222], [-5.722, -3.38, -8.185], [-1.909, 7.743, -7.5], [-3.874, 4.447, -7.485], [-7.727, 4.387, -7.473], [-7.676, -2.238, -7.448], [-1.938, 1.207, -7.45], [-3.846, -2.127, -7.461], [-5.779, 1.088, -7.43], [-7.693, -2.221, -5.104], [-1.923, 7.773, -5.104], [-5.77, 1.11, -5.104], [-7.693, 4.442, -5.104], [-1.923, 1.11, -5.104], [-3.846, 4.442, -5.104], [-3.846, -2.221, -5.104], [-5.77, -1.11, -4.318], [-7.693, 2.221, -4.318], [-3.846, 2.221, -4.318], [-5.77, 5.552, -4.318], [-7.693, -4.442, -4.318], [-1.923, 5.552, -4.318], [-1.923, -1.11, -4.318], [-5.77, -1.11, -1.963], [-7.693, 2.221, -1.963], [-3.846, 2.221, -1.963], [-5.77, 5.552, -1.963], [-7.693, -4.442, -1.963], [-1.923, 5.552, -1.963], [-1.923, -1.11, -1.963], [-3.846, 0.0, -1.178], [-5.77, 3.331, -1.178], [-1.923, 3.331, -1.178], [-3.846, 6.662, -1.178], [-5.77, -3.331, -1.178], [-7.693, 0.0, -1.178], [-1.923, 9.993, -1.178], [-3.846, 0.0, 1.178], [-5.77, 3.331, 1.178], [-1.923, 3.331, 1.178], [-3.846, 6.662, 1.178], [-5.77, -3.331, 1.178], [-7.693, 0.0, 1.178], [-1.923, 9.993, 1.178], [-1.923, 1.11, 1.963], [-3.846, 4.442, 1.963], [-7.693, -2.221, 1.963], [-1.923, 7.773, 1.963], [-3.846, -2.221, 1.963], [-5.77, 1.11, 1.963], [-7.693, 4.442, 1.963], [-1.923, 1.11, 4.318], [-3.846, 4.442, 4.318], [-7.693, -2.221, 4.318], [-1.923, 7.773, 4.318], [-3.846, -2.221, 4.318], [-5.77, 1.11, 4.318], [-7.693, 4.442, 4.318], [-7.693, -4.442, 5.104], [-1.923, 5.552, 5.104], [-5.77, -1.11, 5.104], [-7.693, 2.221, 5.104], [-1.923, -1.11, 5.104], [-3.846, 2.221, 5.104], [-5.77, 5.552, 5.104], [-3.83, 2.261, 7.429], [-5.796, -1.117, 7.446], [-1.881, -1.11, 7.426], [-5.761, 5.574, 7.452], [-7.731, 2.196, 7.472], [-7.718, -4.431, 7.489], [-1.947, 5.554, 7.528], [-5.783, 3.326, 8.115], [-3.796, 0.046, 8.171], [-5.766, -3.402, 8.311], [-1.924, 3.336, 8.341], [-3.89, 6.701, 8.338], [-7.688, -6.632, 8.388], [-7.73, -0.0, 8.369], [-5.473, -1.291, 10.056], [-2.83, -2.215, 10.327], [-5.797, 3.051, 10.397], [-3.64, 0.644, 10.487], [-1.231, -0.472, 10.503], [-8.303, 3.96, 10.538], [-1.898, 3.243, 10.728], [-5.699, -3.849, 10.768], [-7.688, 0.105, 10.787], [-3.14, 5.752, 11.256], [-5.707, 1.07, 11.516], [-3.875, 2.638, 11.612], [-7.795, -4.175, 11.973], [-3.821, -3.233, 12.038], [-8.285, -1.9, 12.096], [-9.55, 3.314, 12.26], [-1.965, 1.16, 12.251], [-1.541, 7.698, 12.311], [-5.274, 4.45, 12.326], [-7.2, 2.633, 12.37], [-4.38, -0.841, 12.424], [-6.082, -2.39, 12.447], [-1.921, -1.638, 13.506], [-5.71, -4.84, 13.636], [-2.634, 3.49, 13.734], [-6.714, 0.007, 13.756], [-3.613, 0.758, 13.866], [-4.6, 5.675, 14.051], [-8.466, 2.175, 14.158], [-7.679, -2.654, 14.176], [-5.571, 2.831, 14.595], [-1.904, 6.226, 14.66], [-0.781, 1.114, 14.727], [-4.663, -2.188, 14.773], [-6.618, -3.817, 16.033], [-2.743, -0.437, 15.962], [-7.542, 1.171, 16.112], [-3.723, 4.546, 16.011], [-7.086, -1.321, 16.091], [-3.242, 2.047, 15.987], [-8.027, 3.683, 16.041], [-4.197, 7.062, 15.999], [-1.329, 3.697, 16.115], [-5.132, 0.365, 15.957], [-2.287, 8.682, 16.061], [-6.126, 5.361, 16.014], [-1.777, 6.197, 17.584], [-5.648, 2.859, 17.541], [-0.839, 1.206, 17.596], [-4.703, -2.115, 17.661], [-7.561, 5.102, 17.956], [-3.787, 8.441, 17.936], [-6.498, 0.058, 17.981], [-2.822, 3.421, 17.955], [-7.581, -2.693, 18.384], [-3.718, 0.665, 18.298], [-8.53, 2.319, 18.335], [-4.694, 5.643, 18.278], [-6.617, 3.96, 19.858], [-2.766, 7.329, 19.845], [-5.7, -0.993, 20.023], [-1.812, 2.331, 19.849], [-5.199, -3.549, 19.925], [-1.352, -0.174, 19.859], [-6.136, 1.472, 19.902], [-2.263, 4.82, 19.873], [-7.113, -5.185, 19.873], [-3.235, -1.841, 19.91], [-8.034, -0.158, 19.859], [-4.22, 3.148, 19.879]]}, "structure_relaxed_in_r2scan": {"lattice_angstrom": [[-1.923, 9.993, 0.0], [-7.693, -6.662, 0.0], [-2.489, 0.707, 36.077]], "species": ["Sc", "Sc", "Sc", "Sc", "Si", "Ni", "Ni", "Ni", "Sc", "Sc", "Sc", "Sc", "Ni", "Si", "Si", "Si", "Si", "Ni", "Ni", "Ni", "Ni", "Ni", "Ni", "Ni", "Si", "Si", "Sc", "Sc", "Si", "Si", "Si", "Si", "Si", "Si", "Si", "Si", "Si", "Si", "Si", "Si", "Si", "Si", "Si", "Si", "Si", "Si", "Si", "Si", "Si", "Si", "Si", "Si", "Si", "Si", "Si", "Si", "Si", "Si", "Si", "Si", "Si", "Si", "Si", "Si", "Si", "Si", "Si", "Si", "Si", "Si", "Si", "Si", "Si", "Si", "Si", "Si", "Si", "Si", "Si", "Si", "Si", "Si", "Si", "Si", "Si", "Si", "Si", "Si", "Si", "Si", "Si", "Si", "Si", "Si", "Si", "Si", "Si", "Si", "Si", "Si", "Si", "Si", "Si", "Si", "Si", "Si", "Si", "Si", "Si", "Si", "Si", "Si", "Si", "Si", "Si", "Si", "Si", "Si", "Si", "Sc", "Si", "Si", "Si", "Si", "Si", "Si", "Si", "Si", "Sc", "Ni", "Ni", "Ni", "Ni", "Si", "Ni", "Si", "Si", "Si", "Si", "Si", "Ni", "Sc", "Sc", "Sc", "Sc", "Ni", "Ni", "Ni", "Ni", "Sc", "Sc", "Sc", "Sc", "Ni", "Ni", "Ni", "Ni", "Ni", "Ni", "Ni", "Ni", "Ni", "Ni", "Ni", "Ni", "Sc", "Sc", "Sc", "Sc", "Ni", "Ni", "Ni", "Ni", "Sc", "Sc", "Sc", "Sc", "Ni", "Ni", "Ni", "Ni", "Ni", "Ni", "Ni", "Ni", "Ni", "Ni", "Ni", "Ni"], "cartesian_positions_angstrom": [[-2.115, 4.906, -14.898], [-1.329, -0.067, -14.825], [-6.13, 1.601, -14.812], [-5.074, -3.281, -14.713], [-4.114, 7.13, -14.299], [-3.16, 2.16, -14.249], [-8.046, 3.822, -14.235], [-6.973, -1.101, -14.273], [-5.076, 4.249, -13.891], [-8.982, 1.02, -13.917], [-7.942, -3.992, -13.919], [-4.155, -0.368, -13.673], [-3.068, 5.952, -12.598], [-2.561, 3.431, -12.494], [-9.475, 3.405, -12.43], [-6.751, 0.203, -12.399], [-7.5, 5.044, -12.363], [-8.523, -1.669, -12.419], [-3.65, 8.421, -12.264], [-7.234, 2.513, -12.289], [-6.013, -2.195, -12.294], [-5.505, 6.26, -12.097], [-2.034, 1.115, -12.199], [-4.562, 2.037, -12.126], [-4.382, 4.412, -11.179], [-3.997, -1.633, -11.293], [-8.878, 1.057, -10.691], [-7.964, -3.972, -10.787], [-3.709, 0.576, -10.615], [-3.828, 6.823, -10.586], [-5.955, 2.754, -10.509], [-7.252, -1.237, -10.521], [-1.199, -0.124, -10.485], [-5.292, -3.43, -10.51], [-2.084, 4.938, -10.481], [-1.883, 3.434, -8.388], [-0.099, -0.002, -8.329], [-7.639, -0.078, -8.331], [-3.838, 0.106, -8.27], [-3.88, 6.676, -8.246], [-5.776, 3.273, -8.232], [-5.717, -3.368, -8.191], [-1.914, 7.749, -7.499], [-3.843, 4.434, -7.484], [-7.713, 4.391, -7.493], [-7.673, -2.252, -7.444], [-1.934, 1.198, -7.454], [-3.83, -2.143, -7.464], [-5.79, 1.086, -7.432], [-7.693, -2.221, -5.104], [-1.923, 7.773, -5.104], [-5.77, 1.11, -5.104], [-7.693, 4.442, -5.104], [-1.923, 1.11, -5.104], [-3.846, 4.442, -5.104], [-3.846, -2.221, -5.104], [-5.77, -1.11, -4.318], [-7.693, 2.221, -4.318], [-3.846, 2.221, -4.318], [-5.77, 5.552, -4.318], [-7.693, -4.442, -4.318], [-1.923, 5.552, -4.318], [-1.923, -1.11, -4.318], [-5.77, -1.11, -1.963], [-7.693, 2.221, -1.963], [-3.846, 2.221, -1.963], [-5.77, 5.552, -1.963], [-7.693, -4.442, -1.963], [-1.923, 5.552, -1.963], [-1.923, -1.11, -1.963], [-3.846, 0.0, -1.178], [-5.77, 3.331, -1.178], [-1.923, 3.331, -1.178], [-3.846, 6.662, -1.178], [-5.77, -3.331, -1.178], [-7.693, 0.0, -1.178], [-1.923, 9.993, -1.178], [-3.846, 0.0, 1.178], [-5.77, 3.331, 1.178], [-1.923, 3.331, 1.178], [-3.846, 6.662, 1.178], [-5.77, -3.331, 1.178], [-7.693, 0.0, 1.178], [-1.923, 9.993, 1.178], [-1.923, 1.11, 1.963], [-3.846, 4.442, 1.963], [-7.693, -2.221, 1.963], [-1.923, 7.773, 1.963], [-3.846, -2.221, 1.963], [-5.77, 1.11, 1.963], [-7.693, 4.442, 1.963], [-1.923, 1.11, 4.318], [-3.846, 4.442, 4.318], [-7.693, -2.221, 4.318], [-1.923, 7.773, 4.318], [-3.846, -2.221, 4.318], [-5.77, 1.11, 4.318], [-7.693, 4.442, 4.318], [-7.693, -4.442, 5.104], [-1.923, 5.552, 5.104], [-5.77, -1.11, 5.104], [-7.693, 2.221, 5.104], [-1.923, -1.11, 5.104], [-3.846, 2.221, 5.104], [-5.77, 5.552, 5.104], [-3.815, 2.243, 7.433], [-5.783, -1.096, 7.442], [-1.866, -1.117, 7.428], [-5.741, 5.576, 7.462], [-7.718, 2.215, 7.47], [-7.703, -4.431, 7.488], [-1.932, 5.553, 7.521], [-5.763, 3.324, 8.135], [-3.767, 0.028, 8.205], [-5.751, -3.395, 8.323], [-1.91, 3.338, 8.344], [-3.865, 6.7, 8.352], [-7.679, -6.629, 8.387], [-7.727, 0.019, 8.365], [-5.486, -1.271, 10.062], [-2.87, -2.205, 10.342], [-5.832, 3.03, 10.43], [-3.636, 0.647, 10.518], [-1.265, -0.445, 10.547], [-8.281, 3.944, 10.52], [-1.921, 3.275, 10.739], [-5.678, -3.845, 10.766], [-7.758, 0.079, 10.811], [-3.114, 5.766, 11.329], [-5.732, 1.041, 11.555], [-3.895, 2.627, 11.625], [-7.793, -4.17, 11.933], [-3.839, -3.232, 12.058], [-8.295, -1.912, 12.118], [-9.522, 3.343, 12.264], [-1.968, 1.186, 12.268], [-1.548, 7.743, 12.342], [-5.307, 4.453, 12.322], [-7.21, 2.652, 12.426], [-4.378, -0.833, 12.437], [-6.073, -2.372, 12.434], [-1.925, -1.623, 13.543], [-5.725, -4.83, 13.666], [-2.616, 3.478, 13.763], [-6.727, 0.007, 13.791], [-3.594, 0.725, 13.867], [-4.622, 5.656, 14.047], [-8.492, 2.207, 14.189], [-7.638, -2.656, 14.185], [-5.552, 2.834, 14.633], [-1.919, 6.248, 14.662], [-0.795, 1.101, 14.756], [-4.684, -2.166, 14.804], [-6.627, -3.81, 16.067], [-2.77, -0.438, 15.995], [-7.564, 1.168, 16.126], [-3.718, 4.546, 16.014], [-7.102, -1.333, 16.115], [-3.247, 2.044, 15.999], [-8.038, 3.681, 16.064], [-4.215, 7.053, 15.998], [-1.325, 3.699, 16.108], [-5.141, 0.376, 15.991], [-2.309, 8.676, 16.071], [-6.135, 5.364, 16.035], [-1.782, 6.181, 17.575], [-5.669, 2.845, 17.565], [-0.853, 1.211, 17.611], [-4.73, -2.12, 17.699], [-7.578, 5.071, 17.978], [-3.809, 8.422, 17.933], [-6.533, 0.062, 17.996], [-2.812, 3.414, 17.959], [-7.604, -2.698, 18.427], [-3.724, 0.675, 18.32], [-8.544, 2.318, 18.347], [-4.696, 5.644, 18.276], [-6.628, 3.947, 19.873], [-2.768, 7.323, 19.83], [-5.717, -0.998, 20.039], [-1.822, 2.311, 19.879], [-5.214, -3.556, 19.943], [-1.344, -0.178, 19.849], [-6.159, 1.473, 19.919], [-2.262, 4.81, 19.877], [-7.121, -5.204, 19.901], [-3.237, -1.84, 19.917], [-8.052, -0.157, 19.88], [-4.226, 3.131, 19.878]]}}], "notes_on_the_results": {"notes": ["in all of its cells the two crystals have mixed, so the interface isn't abrupt: the barrier there is that of the mixed layer found, and not of the contact's own crystal and face, and the interface energy includes the heat of that reaction, as far as this thin cell and short search let it go", "the search could add or remove atoms at the chemical potentials given, as if from a reservoir, and the interface energy includes what that gained; had the two crystals been their only source, with pure elements left over, the same cells would give −0.18 J/m², or less if those elements reacted in turn"]}, "run_times": ["structure search with the learned potential PET-MAD, 4 runs (150 to 240 atoms): 902 to 1,315 s each on 16 vCPUs (AMD EPYC, Intel Xeon).", "r²SCAN relaxation in our DFT code, 4 runs (150 to 240 atoms): 291 to 762 s each on 16 vCPUs (Intel Xeon).", "r²SCAN single point in our DFT code (240 atoms): 960 s on 60 vCPUs (AMD EPYC).", "r²SCAN single point in our DFT code, 2 runs (150 to 189 atoms): 182 to 769 s each on 16 vCPUs (AMD EPYC, Intel Xeon).", "r²SCAN single point in our DFT code (194 atoms): 175 s on 60 vCPUs (AMD EPYC)."]}